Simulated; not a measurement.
{"formula": "BiV3O9", "space_group": "C222_1", "property": "elastic stiffness", "method": {"name": "r²SCAN, from the stresses under small strains with the atoms relaxed, at 0 K", "program": "dft", "known_error": "In our tests of r²SCAN on semiconductors and insulators without moments, the bulk modulus was typically 6% from the measured one (167 crystals), and the shear modulus 4%, mostly too high (57)."}, "notes": ["The values leave out spin–orbit coupling.", "The remaining notes are on the crystal's structure and ground state.", "With spin–orbit coupling a gap in r²SCAN is usually too narrow, so it needn't be nearer the real one than the gap without."], "caution": "Some of these results are doubtful; see the notes after them.", "structure": {"cell": {"a": 8.997, "b": 11.779, "c": 7.521}, "sites": [["Bi", "4a", 0.1235, 0, 0], ["V", "4a", 0.7429, 0, 0], ["V", "8c", 0.0279, 0.3239, 0.468], ["O", "4b", 0, 0.3719, 0.25], ["O", "8c", 0.0147, 0.186, 0.4767], ["O", "8c", 0.1265, 0.3884, 0.9262], ["O", "8c", 0.1513, 0.0259, 0.6783], ["O", "8c", 0.1939, 0.3729, 0.5366]], "relaxed_in": "r²SCAN", "starting_structure": "a calculated one from the Alexandria database"}, "values": {"bulk_modulus_GPa": null, "shear_modulus_GPa": null, "young_modulus_GPa": null, "poisson_ratio": null, "elastically_stable": null, "elastic_constants_GPa": null, "density_g_per_cm3": 4.22}, "ground_state": {"method": "r²SCAN", "program": "dft", "energy_above_hull_meV_per_atom": 44, "magnetic_order": "none"}, "notes_on_the_results": {"notes": ["A strain of about 1% moves atoms by up to 0.20 Å, too far for the stresses to be taken as linear in it, so there are no reliable elastic constants. The crystal is very soft along that motion, or unstable. Atoms of the site O4, counting that element's sites in the structure's order, move furthest, one of them roughly along [112], under the strain ε₃ = +1%, ε₆ = −1.5% (x along a and y in the plane of a and b).", "A linear fit to the stresses all the same gives, in GPa, C₁₁ = 88.1, C₁₂ = 29.6, C₁₃ = 14.6, C₂₂ = 61.6, C₂₃ = 4.9, C₃₃ = 34.9, C₄₄ = 10.7, C₅₅ = 10.3, C₆₆ = −9.9 (atoms relaxed under strains of about 1%, x along a and y in the plane of a and b). By those the crystal would be mechanically unstable. These numbers may be far off, and don't count as results.", "The remaining notes are on the crystal's structure and ground state.", "Without spin–orbit coupling, a wide gap in r²SCAN of an oxide of Bi is typically within about 10% of the measured edge of absorption."]}, "run_times": {"this_property": ["r²SCAN relaxation in a fixed cell for the elastic constants, 5 runs (26 atoms, 48 k-points): from 38 s (8 steps) to 1.9 min (7 steps) on 16 vCPUs, summing to 5.1 min.", "r²SCAN relaxation in a fixed cell for the elastic constants (26 atoms, 48 k-points, 7 steps): 2.5 min on 4 vCPUs (AMD EPYC 9R14).", "Together these used 92 vCPU-minutes."]}}